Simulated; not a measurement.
{"material": "amorphous SiO₂/largely crystalline HfO₂ with an oxide layer of 75% Lu and 25% Dy", "family": "dipole layers between amorphous silica and largely crystalline hafnia", "design": {"dopant": "Dy", "codopant": "Lu", "share": 75}, "added_cations_1e14_per_cm2": {"Dy": 1.81, "Lu": 5.44}, "method": "Learned potentials made this structure. NEP89 quenched the two films, and PET-MAD relaxed them, and then, with every mass set to 25 u, melted the middle of the stack at 5000 K, held it at 3200 K for 4.5 ps, cooled it to 1400 K in 9 ps and then to 100 K, and relaxed it. r²SCAN in our DFT code at 500 eV (PAW, Γ point, dipole correction) then relaxed it for up to 12 steps, towards 0.12 eV/Å. Atoms tagged 0 stayed where the potentials put them, and those tagged 2 moved as one body. The undoped stacks' and crystalline oxides' values were calculated beforehand in our DFT code, with the same PAW files. A threshold shift is the vacuum step of a blank, which is the same stack with a layer of HfO₂, less this stack's. The learned potential is poor for open 4f shells, so it melted Y in place of Dy, and only the DFT relaxation tells the two apart. There Dy is trivalent, with its 4f electrons held in the core, so their levels are left out of the gap.", "check_against_measurements": "This method missed its check: for six elements, differences between mean shifts were 0.32 V off, where 0.25 was allowed and predicting no change gives 0.44. That supports a large change's direction, and not its size. The other quantities are unchecked. Measured with Dy alone, in other stacks: about −0.25 V from a 1 nm cap, of which an unknown share reached the interface (Van Elshocht et al., Journal of Vacuum Science and Technology B 27, 209, 2009). No measured shift was compared for Lu.", "limits": "There is no silicon channel, gate metal or fixed charge, and the layer was put at the interface by hand. The potentials have no explicit long-range electrostatics. PET-MAD's energies favour large dipoles more than r²SCAN's do, so it probably exaggerates differences between layers. The slab's free faces can set its gap. The melt's height is fixed by an assumed volume for each oxide, which the added thickness mostly repeats.", "note": "This is one small glass. Its step scatters from glass to glass by 0.6 to 1.2 V, depending on the layer, so only the mean of many is a prediction. A state's shares are as our DFT code divides it among the atoms, and another division would give other shares.", "caution": "Some of these results are doubtful; see the notes after them.", "zero_of_the_shifts": "The blank only adds HfO₂ to HfO₂, which should shift nothing, yet its vacuum step lies 0.26 ± 0.05 V from that of the stack with no layer, for an unknown cause. So the zero of these shifts is unsure by about that much, and those from the blank were mostly more negative than the measured ones.", "threshold_shift_of_all_cells_V": {"mean": -0.384, "standard_error": 0.072, "cells": 127, "mean_from_the_stack_with_no_layer": -0.117}, "r2SCAN": {"vacuum_step_hafnia_less_silica_eV": -1.761, "slab_gap_eV": 4.15, "highest_filled_state_shares": {"O": 0.85, "Si": 0.03, "Hf": 0.0, "Dy": 0.0, "Lu": 0.12}, "lowest_empty_state_shares": {"O": 0.38, "Si": 0.0, "Hf": 0.62, "Dy": 0.0, "Lu": 0.0}, "threshold_shift_V": 1.027, "largest_force_left_eV_per_angstrom": 0.071, "dopants": {"Dy": {"effective_coordination_number": 5.14, "oxygen_bond_angstrom": 2.261, "share_of_its_oxygens_on_Si": 0.5, "share_of_its_oxygens_on_Hf": 0.4}, "Lu": {"effective_coordination_number": 5.43, "oxygen_bond_angstrom": 2.23, "share_of_its_oxygens_on_Si": 0.54, "share_of_its_oxygens_on_Hf": 0.5}}, "Si_O_Si_bridges": 37, "oxygens_on_one_Si": 22, "O_O_bonds": 0}, "structure_from_the_learned_potentials": {"cell_angstrom": [10.5, 10.5, 29.0], "elements": "O O Si O O O O O O O Si O O O Si Si O O Si Si O O Si Si O O Si O Si Si O Si Si Si Si Si O Si Si O Si O Si O O O O O Si O O O O O O Si O O O O O O O Si O O Si O O O O O O Hf Hf Hf O O O Hf O O O O O Hf O O O Hf Hf Hf O O O Hf O O O O O Hf O O O O O O O Hf O O O O Hf O Hf O O Hf Hf O O O Hf O O O O O Hf O Hf Hf Hf Hf O Hf O O O Hf O Hf Dy Lu O O Lu O O O O O O Dy Lu Lu O O Lu Lu O O", "tags": "10100010110100101111011010000011100011111111101011110000100000100001011122112221211122111112122221211212212122121111121221112222222111121112222111111111111111111111", "positions_angstrom": [[8.543, 8.79, 9.93], [10.096, 2.97, 6.015], [1.314, 9.833, 11.324], [10.276, 7.886, 8.138], [8.275, 9.634, 7.495], [0.673, 5.413, 7.256], [8.508, 5.308, 10.11], [6.567, 9.819, 5.35], [1.196, 6.29, 9.702], [2.399, 3.038, 13.187], [7.968, 6.648, 6.364], [2.42, 3.577, 15.778], [10.433, 0.871, 7.559], [6.603, 4.826, 8.356], [8.367, 9.28, 17.928], [10.237, 1.318, 6.005], [8.664, 0.25, 12.547], [0.265, 8.752, 11.961], [7.371, 3.279, 11.722], [1.562, 4.998, 10.616], [8.426, 7.992, 5.508], [3.478, 1.924, 11.004], [6.614, 6.699, 17.523], [3.906, 7.888, 7.914], [1.856, 5.438, 12.133], [9.047, 0.356, 5.38], [1.273, 0.52, 8.39], [5.052, 3.951, 6.534], [8.095, 9.594, 5.882], [8.754, 8.41, 8.446], [6.26, 6.714, 10.278], [5.19, 7.806, 10.801], [3.114, 2.641, 9.605], [2.573, 0.771, 5.85], [4.541, 2.48, 6.985], [5.128, 10.182, 6.015], [2.735, 9.184, 11.818], [2.654, 1.651, 12.378], [9.133, 6.833, 14.418], [4.992, 8.336, 14.801], [6.889, 5.312, 9.87], [9.62, 8.132, 15.24], [7.521, 0.948, 13.357], [2.781, 4.202, 9.895], [0.275, 4.016, 10.743], [2.347, 10.496, 7.286], [8.146, 4.135, 12.858], [4.578, 6.407, 7.765], [9.373, 3.924, 9.972], [8.466, 2.755, 10.633], [6.653, 2.038, 12.48], [6.291, 4.208, 10.94], [7.896, 7.128, 7.933], [5.435, 1.147, 6.697], [3.135, 2.264, 6.189], [9.962, 4.317, 6.977], [7.949, 7.31, 13.349], [4.354, 2.448, 8.592], [2.32, 7.533, 7.675], [6.473, 6.124, 6.007], [8.878, 5.3, 6.254], [1.109, 0.936, 5.17], [4.231, 8.219, 9.51], [0.96, 6.769, 8.15], [9.624, 3.639, 8.424], [4.681, 8.892, 6.9], [5.628, 5.337, 7.157], [1.801, 1.949, 8.969], [3.78, 10.468, 5.091], [4.503, 7.235, 12.231], [6.398, 10.452, 13.952], [1.144, 10.041, 9.69], [5.708, 5.72, 21.898], [6.963, 2.218, 23.48], [0.68, 9.051, 16.081], [8.318, 3.848, 18.553], [8.431, 5.722, 22.085], [5.708, 2.219, 21.898], [5.671, 0.47, 23.855], [3.626, 5.942, 19.598], [5.669, 7.475, 23.854], [4.653, 0.388, 20.064], [5.656, 6.376, 16.262], [8.257, 0.064, 16.917], [0.416, 3.971, 23.846], [9.547, 7.471, 22.373], [0.25, 5.103, 17.843], [9.818, 7.458, 20.246], [3.212, 5.631, 17.672], [0.318, 5.711, 19.747], [1.39, 4.523, 14.13], [6.965, 9.217, 23.48], [0.285, 2.376, 17.93], [3.183, 2.221, 22.094], [5.711, 9.216, 21.896], [9.545, 3.971, 22.372], [0.417, 0.47, 23.847], [2.073, 8.476, 14.82], [8.433, 9.22, 22.086], [1.972, 4.496, 19.74], [2.134, 8.824, 17.469], [4.295, 7.473, 22.384], [1.791, 7.159, 19.651], [8.112, 7.469, 23.903], [2.857, 3.971, 23.906], [5.632, 6.964, 18.786], [5.669, 3.973, 23.855], [9.652, 3.914, 20.146], [8.11, 3.971, 23.898], [1.708, 9.22, 23.48], [3.7, 0.937, 13.394], [0.415, 7.47, 23.847], [7.46, 8.099, 17.127], [10.499, 6.118, 13.877], [5.012, 2.377, 19.712], [5.91, 4.116, 14.609], [0.649, 1.765, 19.837], [0.459, 5.715, 21.89], [9.984, 8.968, 18.032], [1.709, 5.718, 23.478], [6.964, 5.721, 23.48], [4.488, 4.186, 20.273], [9.825, 0.466, 20.218], [2.742, 5.957, 14.603], [9.546, 0.472, 22.374], [3.18, 9.223, 22.094], [2.856, 0.471, 23.909], [3.181, 5.722, 22.092], [0.456, 2.219, 21.892], [8.112, 0.469, 23.901], [4.297, 0.472, 22.385], [1.808, 0.191, 19.52], [1.948, 3.974, 17.68], [0.732, 8.886, 19.705], [5.579, 8.975, 19.676], [4.297, 3.973, 22.383], [0.702, 0.47, 15.855], [7.872, 3.866, 14.796], [4.138, 7.718, 20.388], [0.458, 9.216, 21.892], [8.429, 2.22, 22.086], [1.71, 2.22, 23.478], [2.855, 7.471, 23.907], [9.776, 1.812, 16.088], [6.131, 9.98, 16.059], [8.5, 8.839, 11.895], [7.502, 9.401, 19.287], [3.325, 2.418, 18.466], [3.277, 0.247, 17.82], [4.886, 9.369, 17.831], [6.023, 9.065, 11.43], [6.769, 2.759, 19.017], [4.586, 1.032, 16.226], [7.659, 5.587, 18.081], [1.304, 0.828, 12.02], [4.193, 2.621, 14.82], [4.622, 9.514, 12.994], [3.494, 7.3, 16.15], [10.291, 3.377, 14.964], [8.179, 5.786, 15.246], [1.95, 7.435, 12.935], [5.993, 6.469, 14.112], [8.158, 1.742, 14.655], [8.318, 3.138, 16.748]]}, "structure_after_r2SCAN": {"cell_angstrom": [10.5, 10.5, 29.0], "elements": "O O Si O O O O O O O Si O O O Si Si O O Si Si O O Si Si O O Si O Si Si O Si Si Si Si Si O Si Si O Si O Si O O O O O Si O O O O O O Si O O O O O O O Si O O Si O O O O O O Hf Hf Hf O O O Hf O O O O O Hf O O O Hf Hf Hf O O O Hf O O O O O Hf O O O O O O O Hf O O O O Hf O Hf O O Hf Hf O O O Hf O O O O O Hf O Hf Hf Hf Hf O Hf O O O Hf O Hf Dy Lu O O Lu O O O O O O Dy Lu Lu O O Lu Lu O O", "tags": "10100010110100101111011010000011100011111111101011110000100000100001011122112221211122111112122221211212212122121111121221112222222111121112222111111111111111111111", "positions_angstrom": [[8.556, 8.832, 9.916], [10.096, 2.97, 6.015], [1.127, 9.906, 11.32], [10.276, 7.886, 8.138], [8.275, 9.634, 7.495], [0.673, 5.413, 7.256], [8.507, 5.355, 10.089], [6.567, 9.819, 5.35], [1.163, 6.302, 9.698], [2.13, 3.144, 13.153], [7.968, 6.648, 6.364], [2.057, 3.787, 15.736], [10.433, 0.871, 7.559], [6.603, 4.826, 8.356], [7.834, 9.585, 17.844], [10.237, 1.318, 6.005], [8.444, 0.362, 12.634], [0.008, 8.917, 11.974], [7.24, 3.371, 11.659], [1.504, 5.037, 10.641], [8.426, 7.992, 5.508], [3.389, 1.953, 11.037], [6.178, 6.966, 17.499], [3.906, 7.888, 7.914], [1.692, 5.596, 12.148], [9.047, 0.356, 5.38], [1.273, 0.52, 8.39], [5.052, 3.951, 6.534], [8.095, 9.594, 5.882], [8.754, 8.41, 8.446], [6.331, 6.854, 10.204], [5.213, 7.883, 10.744], [3.098, 2.664, 9.606], [2.573, 0.771, 5.85], [4.541, 2.48, 6.985], [5.128, 10.182, 6.015], [2.494, 9.194, 11.896], [2.463, 1.754, 12.365], [8.791, 6.99, 14.374], [4.602, 8.54, 14.72], [6.895, 5.407, 9.831], [9.243, 8.296, 15.202], [7.25, 1.092, 13.337], [2.74, 4.216, 9.962], [0.229, 4.03, 10.768], [2.347, 10.496, 7.286], [7.961, 4.233, 12.824], [4.578, 6.407, 7.765], [9.337, 3.947, 9.965], [8.374, 2.823, 10.623], [6.452, 2.143, 12.362], [6.208, 4.341, 10.875], [7.896, 7.128, 7.933], [5.435, 1.147, 6.697], [3.135, 2.264, 6.189], [9.962, 4.317, 6.977], [7.636, 7.449, 13.28], [4.354, 2.448, 8.592], [2.32, 7.533, 7.675], [6.473, 6.124, 6.007], [8.878, 5.3, 6.254], [1.109, 0.936, 5.17], [4.203, 8.252, 9.497], [0.96, 6.769, 8.15], [9.624, 3.639, 8.424], [4.681, 8.892, 6.9], [5.628, 5.337, 7.157], [1.801, 1.958, 8.953], [3.78, 10.468, 5.091], [4.582, 7.322, 12.172], [6.095, 10.632, 13.932], [1.091, 10.049, 9.684], [5.084, 6.063, 21.782], [6.339, 2.561, 23.364], [0.208, 9.281, 16.125], [7.755, 4.073, 18.454], [7.808, 6.065, 21.969], [5.085, 2.562, 21.782], [5.047, 0.812, 23.738], [2.979, 6.222, 19.579], [5.046, 7.818, 23.738], [4.061, 0.676, 19.858], [5.241, 6.569, 16.246], [7.755, 0.336, 16.805], [-0.208, 4.314, 23.73], [8.924, 7.813, 22.257], [-0.242, 5.466, 17.698], [9.236, 7.794, 20.126], [2.7, 5.921, 17.646], [-0.326, 6.024, 19.61], [1.084, 4.658, 14.07], [6.342, 9.56, 23.364], [-0.206, 2.717, 17.849], [2.56, 2.564, 21.978], [5.088, 9.558, 21.78], [8.922, 4.313, 22.256], [-0.207, 0.813, 23.731], [1.655, 8.656, 14.963], [7.809, 9.562, 21.97], [1.332, 4.752, 19.654], [1.482, 9.127, 17.679], [3.672, 7.816, 22.268], [1.199, 7.39, 19.647], [7.489, 7.812, 23.787], [2.234, 4.314, 23.79], [5.233, 7.266, 18.774], [5.046, 4.316, 23.739], [9.046, 4.238, 20.044], [7.487, 4.313, 23.782], [1.084, 9.562, 23.363], [3.456, 1.047, 13.437], [-0.208, 7.813, 23.731], [6.989, 8.363, 17.043], [10.17, 6.299, 13.815], [4.409, 2.686, 19.594], [5.548, 4.317, 14.492], [0.102, 2.118, 19.764], [-0.165, 6.057, 21.774], [9.43, 9.265, 17.974], [1.086, 6.061, 23.362], [6.341, 6.063, 23.363], [3.873, 4.478, 20.186], [9.196, 0.901, 20.1], [2.371, 6.149, 14.618], [8.923, 0.814, 22.258], [2.557, 9.566, 21.978], [2.233, 0.814, 23.793], [2.558, 6.065, 21.976], [-0.168, 2.561, 21.776], [7.489, 0.812, 23.785], [3.673, 0.814, 22.269], [1.239, 0.527, 19.53], [1.405, 4.273, 17.588], [0.238, 9.174, 19.577], [5.003, 9.24, 19.542], [3.674, 4.316, 22.266], [0.343, 0.704, 15.925], [7.497, 4.05, 14.72], [3.542, 8.028, 20.262], [-0.166, 9.559, 21.776], [7.805, 2.562, 21.969], [1.086, 2.563, 23.362], [2.232, 7.814, 23.791], [9.393, 2.048, 16.034], [5.622, 10.208, 16.017], [8.21, 8.992, 11.851], [6.9, 9.764, 19.146], [2.729, 2.716, 18.395], [2.722, 0.525, 17.809], [4.24, 9.495, 17.678], [5.936, 9.233, 11.326], [6.124, 3.103, 18.841], [4.169, 1.316, 16.294], [7.253, 5.868, 18.032], [1.135, 0.919, 11.965], [3.835, 2.834, 14.822], [4.424, 9.645, 12.863], [3.137, 7.522, 16.138], [9.978, 3.579, 14.926], [7.833, 5.952, 15.195], [1.47, 7.59, 13.057], [5.66, 6.648, 14.047], [7.822, 1.959, 14.606], [7.9, 3.367, 16.667]]}, "notes_on_the_results": {"known_limit": "Where our DFT code holds a lanthanide's 4f shell in the core, it uses pslibrary's PAW files with an added f projector. That projector was set by agreement with VASP, so a repeat in VASP isn't wholly independent. "}, "run_times": ["melt and quench of 2 cells with the learned potential PET-MAD, 64 runs (164 atoms): 2,667 to 5,602 s each on 4 vCPUs (AMD EPYC, Intel Xeon).", "r²SCAN relaxation in our DFT code, 127 runs (164 atoms): 112 to 2,844 s each on 16 vCPUs (AMD EPYC, Intel Xeon).", "HSE06 single point in our DFT code, 4 runs (164 atoms): 563 to 2,771 s each on 16 vCPUs (AMD EPYC, Intel Xeon)."]}